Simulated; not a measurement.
{"formula": "K2HgZnBr6", "space_group": "R3", "property": "relaxed structure and formation energy", "method": {"name": "r²SCAN+rVV10", "program": "dft"}, "notes": ["The values with spin–orbit coupling rest on a further run, with no atom moved. All the others leave it out.", "The hull is built from a list of measured and predicted phases of these elements, in the same method. Most of those were relaxed by a learned potential and then loosely by DFT, which in a few left the potential's cell as it was.", "A label such as K1 counts that element's sites, in the structure's order.", "The formation energy is relative to bcc K, solid Hg, hcp Zn and solid Br₂.", "Our list of phases has no other structure of this formula, so none was compared.", "The gap of a halide in r²SCAN+rVV10 is typically 25 to 35% too narrow, by our tests.", "With spin–orbit coupling a gap in r²SCAN+rVV10 is usually too narrow, so it needn't be nearer the real one than the gap without."], "caution": "Some of these results are doubtful; see the notes after them.", "structure": {"cell": {"a": 7.672, "c": 19.126}, "sites": [["K", "3a", 0, 0, 0], ["K", "3a", 0, 0, 0.492], ["Hg", "3a", 0, 0, 0.2224], ["Zn", "3a", 0, 0, 0.7228], ["Br", "9b", 0.0578, 0.7571, 0.8662], ["Br", "9b", 0.0838, 0.3327, 0.3648]], "relaxed_in": "r²SCAN+rVV10", "before_relaxation": {"source": "a calculated one from the Alexandria database", "space_group": "R3", "cell": {"a": 7.711, "c": 24.485}, "sites": [["K", "3a", 0, 0, 0], ["K", "3a", 0, 0, 0.4908], ["Hg", "3a", 0, 0, 0.2416], ["Zn", "3a", 0, 0, 0.7394], ["Br", "9b", 0.0084, 0.6852, 0.9063], ["Br", "9b", 0.0401, 0.3515, 0.4047]]}}, "values": {"formation_energy_eV_per_atom": -1.203, "energy_above_hull_meV_per_atom": 78, "cohesive_energy_eV_per_atom": 2.52, "band_gap_eV": 2.52, "gap_is_direct": true, "least_direct_gap_eV": 2.52, "density_g_per_cm3": 4.21, "volume_Å3_per_atom": 32.5, "magnetic_order": "none", "formation_energy_with_spin_orbit_eV_per_atom": -1.201, "band_gap_with_spin_orbit_eV": 2.4, "least_direct_gap_with_spin_orbit_eV": 2.4, "dimensions_of_bonding": 3, "is_polar": true, "nearest_neighbours_Å": {"Zn–Br": 2.35, "Hg–Br": 2.57, "K–Br": 3.23}, "neighbours": {"K1": "6 Br (3 at 3.26 and 3 at 3.32 Å)", "K2": "6 Br (3 at 3.23 and 3 at 3.35 Å)", "Hg": "3 Br at 2.57 Å [HgBr₃, with angles of 117°]", "Zn": "3 Br at 2.35 Å [ZnBr₃, with angles of 116°]", "Br1": "1 Hg at 2.57 Å and 2 K at 3.23 and 3.32 Å", "Br2": "1 Zn at 2.35 Å and 2 K at 3.26 and 3.35 Å"}, "lowest_mixture_of_other_formulas": [{"formula": "K2ZnBr4", "space_group": "P2_1", "share_of_atoms": 0.7, "formation_energy_eV_per_atom": -1.598, "structure_is_from": "the Materials Project"}, {"formula": "HgBr2", "space_group": "Cmc2_1", "share_of_atoms": 0.3, "formation_energy_eV_per_atom": -0.542, "structure_is_from": "the Materials Project"}], "energy_above_that_mixture_meV_per_atom": 78}, "notes_on_the_results": {"notes": ["DFT reaches this structure both by itself and after a learned potential has taken the relaxation's first steps. No distortion of lower symmetry was looked for, except any that an order of spins or orbitals brings, so the crystal may be unstable against one.", "The crystal's relaxation moved far from the starting structure.", "No moments survive from a start with parallel spins.", "The band gap is direct, at Γ."], "on_the_method": {"known_error": "On compounds with a large volume per atom in our tests, it missed measured formation enthalpies by 0.06 eV per atom and volumes by 1.7% on average. Its competing phases and elements may have used any of our builds. Put on one zero, their energies agreed within 0.13 meV per atom in nine of ten, but about one magnetic run in fifty ended in another state."}}, "run_times": {"relaxation_and_ground_state": ["The learned potential PET-MAD, first guess at the structure, which DFT may not use (10 atoms): 10 s on 4 vCPUs (Intel Xeon).", "r²SCAN+rVV10 single point, 4 runs (10 atoms): from 8 s (25 k-points) to 29 s (25 k-points, spin-polarised) on 4 vCPUs (Intel Xeon), summing to 88 s.", "r²SCAN+rVV10 relaxation, 4 runs (10 atoms): from 11 s (25 k-points, 2 steps) to 40 s (25 k-points, 10 steps) on 4 vCPUs (Intel Xeon), summing to 1.7 min.", "r²SCAN+rVV10 single point with band energies (10 atoms, 3×3×3 k-mesh, bands at 50 k-points): 14 s on 16 vCPUs (Intel Xeon).", "r²SCAN+rVV10 single point with band energies (10 atoms, 3×3×3 k-mesh, bands at 3 k-points): 12 s on 4 vCPUs (Intel Xeon).", "r²SCAN+rVV10+SOC single point with band energies, 2 runs (10 atoms, 25 k-points): 11 s (bands at 9 k-points) and 45 s (with a search for the band edges over many further k-points) on 16 vCPUs (Intel Xeon).", "Together these used 33 vCPU-minutes."]}}